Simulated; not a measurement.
{"formula": "Ni4InSb", "space_group": "Cmcm", "property": "Bader charges", "method": {"name": "r²SCAN, with Bader's analysis of the density", "program": "our DFT code", "known_error": "In our tests on over 100 crystals, our DFT code's and VASP's mean charges of an element differed by 0.01 e in the median, and by about 0.3 e at most, in perchlorates, where our DFT code's match a calculation with all the electrons."}, "notes": ["Sites are numbered by element in the order of the structure's list, and are given only where an element's atoms differ by 0.05 e or more.", "A Bader charge is not an oxidation state: in a salt it's usually smaller, and in an alloy it also counts how the atoms share the space.", "Our own script averages the atoms' charges, and gives any maximum of the density on a bond between two like atoms of a non-metal or metalloid to those atoms.", "Electrons between the atoms, as in an electride, count as an atom's unless the density has a maximum there.", "The values leave out spin–orbit coupling."], "values": {"mean_charges_e": {"Ni": -0.2, "In": 0.45, "Sb": 0.33}, "charges_of_unlike_sites_e": {"Ni1": -0.09, "Ni2": -0.12, "Ni3": -0.29}, "mean_basin_volumes_Å3": {"Ni": 12.1, "In": 18.7, "Sb": 17.3}}, "structure": {"cell": {"a": 3.739, "b": 17.557, "c": 5.131}, "sites": [["Ni", "4a", 0, 0, 0], ["Ni", "4c", 0, 0.4298, 0.25], ["Ni", "8f", 0, 0.1418, 0.5144], ["In", "4c", 0, 0.2706, 0.25], ["Sb", "4c", 0, 0.5806, 0.25]], "relaxed_in": "r²SCAN", "starting_structure": "a calculated one from the Alexandria database"}, "ground_state": {"method": "r²SCAN", "program": "our DFT code", "energy_above_hull_meV_per_atom": 27, "magnetic_order": "none"}, "run_times": {"this_property": ["Our DFT code, r²SCAN single point with Bader charges (12 atoms, 560 k-points): 20 s on 16 vCPUs (AMD EPYC)."]}}